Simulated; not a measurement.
{"formula": "Cs2CdCrBr6", "space_group": "I4/mmm", "property": "refractive index and optical absorption", "method": {"name": "r²SCAN+U+rVV10 by independent particles, moved to HSE06's gap, without excitons, local fields, phonons or spin–orbit coupling", "program": "dft", "known_error": "We have no test on magnets, and in our tests on 54 other crystals with direct gaps over 1.2 eV, it missed the refractive index measured below the gap by 3% on average."}, "notes": ["The onsets share the error of HSE06's gap. In our tests on 44 magnetic insulators of 3d metals, HSE06 missed the measured gap, mostly an edge of absorption, by 0.7 eV on average, and was usually too wide.", "Coordinates of k are in the reciprocal axes of the conventional cell.", "The remaining notes are on the crystal's structure and ground state.", "In our tests on five chlorides and bromides, the gap in r²SCAN with a U was up to 1.5 eV too narrow.", "r²SCAN+U+rVV10 can choose the wrong magnetic order, or give one to a crystal that really has none.", "With a U, an order of the d orbitals can distort a crystal far more than it really does."], "caution": "Some of these results are doubtful; see the notes after them.", "structure": {"cell": {"a": 7.627, "c": 11.024}, "sites": [["Cs", "4d", 0, 0.5, 0.25], ["Cd", "2a", 0, 0, 0], ["Cr", "2b", 0, 0, 0.5], ["Br", "4e", 0, 0, 0.2383], ["Br", "8h", 0.2633, 0.2633, 0]], "relaxed_in": "r²SCAN+U+rVV10 (U = 1 eV on Cr)", "starting_structure": "a calculated one from the Open Quantum Materials Database"}, "values": {"refractive_index_at_long_wavelengths": 1.98, "electronic_permittivity": 3.92, "refractive_index_at_589_nm": 2.37, "refractive_index_at_589_nm_by_polarisation": {"across c": 2.09, "along c": 2.92}, "birefringence_at_long_wavelengths": 0.142, "birefringence_at_589_nm": 0.829, "abbe_number": null, "onset_of_direct_absorption_at_1_per_μm_eV": 2.04, "onset_above_band_gap_eV": 0.26, "onset_of_direct_absorption_at_10_per_μm_eV": 2.42, "direct_absorption_at_589_nm_per_μm": 4.4, "efficiency_of_an_ideal_solar_cell_0.5_μm_thick_by_direct_absorption_percent": 18.3}, "ground_state": {"method": "r²SCAN+U+rVV10", "program": "dft", "energy_above_hull_meV_per_atom": 23, "magnetic_order": "ferromagnetic"}, "notes_on_the_results": {"notes": ["Every transition is moved up by 1.15 eV, which makes the least direct gap 2.04 eV, as in HSE06. The band gap in HSE06 is 1.79 eV, and without phonons nothing is absorbed between the two.", "The transition across r²SCAN+U+rVV10's least direct gap, at the zone-boundary point k = (0.5, 0.5, 0.5), is allowed: its Kane energy 2|p|²/m is 1.29 eV, as a mean over polarisations (0.00 across c and 3.9 along c).", "Some polarisation reaches 1 per μm at 2.04 eV, and at 2.33 eV all of them do, a spread of 0.29 eV. By axis, it is first reached at 2.33 eV across c and 2.04 eV along c.", "Up to 9 eV, the mean ε₂, smoothed by 0.1 eV, has 5 peaks, of which the lowest in energy and the most prominent are 2.6 at 2.6 eV, 2.0 at 5.6 eV, 3.7 at 7.4 eV and 4.7 at 9.0 eV.", "Light of 589 nm lies above the direct gap, so the index there is the real part of a complex one, which we haven't tested and which can change fast with the wavelength. The mean index rises by 0.1129 from 656 to 486 nm, for an Abbe number of 12.1, which doesn't count, since the crystal absorbs at or near those wavelengths.", "The mean indices, the absorption, its onsets and the efficiency are from n and k averaged over the three principal polarisations, whose permittivities are the eigenvalues of the complex tensor. The electronic permittivity is the mean of those eigenvalues in the static limit, and so needn't be the mean index squared. At 589 nm the three polarisations have indices of 2.09, 2.09 and 2.92, and coefficients 4πk/λ of 0.03, 0.03 and 13 per μm. Where the polarisations differ much, a real film or powder can be far from their mean, depending on its grains' size and orientation.", "Sunlight (AM1.5G) offers 20.0 mA/cm² above the band gap of 1.79 eV, of which a film 500 nm thick on a mirror, with no reflection at its front, absorbs 13.4 by direct transitions. With only the radiative loss of a perfect absorber with that gap, a film's efficiency would be 18.3%. That is as uncertain as the absorption near the edge.", "The shift exceeds the gap that it corrects, so the strength of the absorption near the edge is uncertain. Where that absorption is strong, the index is uncertain too, even at long wavelengths. In a magnet one shift for all transitions is crude, and those within an ion's own shell, which colour many such crystals, are missing.", "The remaining notes are on the crystal's structure and ground state.", "The crystal's relaxation began in space group Fm-3m with 10 atoms in the primitive cell, and didn't keep that symmetry.", "The gap depends on the magnetic order: on the k-points of the final runs in r²SCAN+U+rVV10, an order with opposed spins at +11.1 meV per Cr has a gap about 0.4 eV wider than the given order's."]}, "run_times": {"this_property": ["HSE06 single point with band energies (10 atoms, 3×3×3 k-mesh, bands at 4 k-points, spin-polarised): 26 s on 16 vCPUs (Intel Xeon).", "r²SCAN+U+rVV10 single point with independent-particle optics (10 atoms, 128 k-points, 110 bands, k·p interpolation between the k-points, spin-polarised): 2.8 min on 4 vCPUs (Intel Xeon).", "r²SCAN+U+rVV10 single point with independent-particle optics (10 atoms, 128 k-points, 1 k-point for the optics, 22 empty bands, spin-polarised): 82 s on 4 vCPUs (Intel Xeon).", "Together these used 23 vCPU-minutes."]}}